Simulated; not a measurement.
{"what": "The passage of one Bi atom through monolayer 1H-MoS₂ with three empty S columns about one ring.", "series": ["Metals through monolayer 1H-MoS₂ with three empty S columns about one ring (the metal changes)", "Bi through openings in monolayer 1H-MoS₂ (the opening changes)"], "method": "Plane-wave PAW DFT in our DFT code, with a smooth cutoff about 450 eV, Gaussian smearing of 0.01 eV, a dipole correction and a search for lower electronic states at each minimum and top. Structures, and every value that names no other method, are from r²SCAN+rVV10 on Γ alone, at its own lattice constant. The values of HSE06+rVV10, rev-vdW-DF2, RPBE are single points at those structures, and not their own minima or saddles. HSE06's rVV10 has our DFT code's own fitted damping. RPBE has no dispersion. Each value under energies includes the change that r²SCAN+rVV10 gave on a Γ-centred 3×3 k-mesh. The periodic cell is neutral, with one guest, and the sheet free-standing, with no substrate, metal film or field. Energies are static, with no zero-point or thermal terms, and with collinear spin and no spin–orbit coupling.", "search": "The learned potential PET-MAD-S 1.6 proposed the structures: it dropped the atom on up to ten spots of each face (or of one, where they're alike) and put it at 16 random places in the sheet, all within 2.4 Å of the defect's middle, and relaxed 13 ways through, of which 2 had their minima relaxed in DFT. The minima and tops given here were then relaxed in r²SCAN+rVV10, with every atom free and the cell fixed, the tops by a climbing elastic band. The atom was also dropped into the widest channel in r²SCAN+rVV10 itself. The path is the lowest over all those hops, which may be joined through copies by symmetry. Hops that looked far lower than the highest weren't climbed. No path was tried on which the atom stays behind in place of one of the sheet's, so a lower route may exist.", "lab_check": "The barriers are unchecked, as we found no measured one for a metal's passage through a known opening. Against related measurements, mostly on supported sheets or bulk crystals, r²SCAN+rVV10 missed two of our marks. Taking a top under the free atom's energy plus 0.3 eV as passable, it gave 4 of 5 reported outcomes (3 of them inferred with DFT's help), but not the only one that was blocked, Au at bilayer silica. For K on graphene it gave a binding 46% (0.46 eV) stronger, and a height just over 7% lower, than those on graphite, against marks of 25% and 7%. It met our marks on 6 bond lengths in graphene's holes (1.2% off on average; 4 are EXAFS fits of N-doped carbon powders) and on adatoms' sites and magnetism (5 of 6 right, but not Co's site).", "known_errors": "The search can miss a lower path or minimum. A second one, with other random starts and twice the effort, moved 5 of 58 random cases' barriers by over 0.1 eV: one down by 0.4 eV (53%), and four up by 8 to 14%. Another learned potential led DFT to a barrier over 0.1 eV lower in 2 of 27 (by 4 to 5%), and to such a deeper minimum in 1 of 28 (by 7% of its binding). Cells about twice as large moved 10 barriers by 0.05 eV on average (1.5% of their mean, but 45% of the smallest), and their binding energies by up to 7%, though the cases that depend most on the k-mesh weren't among them. In 4 cases VASP, on the same structures, differed by up to 0.02 eV in the barrier (at most 8%) and up to 0.13 eV in the binding energy (29% of that one).", "definitions": "A minimum counts if the guest has pulled none of the sheet's atoms from its place and lies within 3.2 Å of the defect's axis, or else only where no other was found. A landing is the lowest such one that an atom dropped from that side relaxed into, which can lie within the sheet, or at which the proposed paths stopped at over 2.1 Å from the middle on that side, if the way from there has the same top. A barrier is the path's top over that landing, so it leaves out the energy to get away again afterwards. The binding energy is the free atom's and the empty sheet's, less that of the deepest minimum that counts, which needn't lie on the path. A height is over the sheet's middle plane, as that lies about the atom. The solid metal is rhombohedral Bi.", "empty_sheet": {"cell": "Mo27S48", "unstrained_lattice_constant_A": 3.172, "faces_are_alike": true, "widest_straight_channel_radius_to_the_nuclei_A": 1.84, "cell_moment_muB": {"r²SCAN+rVV10": 2.0, "HSE06+rVV10": 2.0, "rev-vdW-DF2": 0.0, "RPBE": 2.0}, "highest_filled_and_lowest_empty_level_from_the_upper_vacuum_eV": {"r²SCAN+rVV10": [-5.76, -5.4], "HSE06+rVV10": [-6.04, -5.14]}, "about": "This is the lowest form that was found from starts near the plain cut. One whose atoms have hopped to other sites could be lower.", "largest_move_as_the_opening_relaxed_A": 0.34}, "free_atom_moment_muB": {"r²SCAN+rVV10": 3.0, "HSE06+rVV10": 3.0, "rev-vdW-DF2": 3.0, "RPBE": 3.0}, "outcome": "In r²SCAN+rVV10 the opening holds the atom 3.7 eV more tightly than the perfect sheet does, so getting away costs more than passing.", "energies": {"barrier_from_above_eV": {"r²SCAN+rVV10": 2.22, "HSE06+rVV10": 1.35, "rev-vdW-DF2": 2.45, "RPBE": 3.01}, "binding_energy_eV": {"r²SCAN+rVV10": 4.02, "HSE06+rVV10": 4.31, "rev-vdW-DF2": 4.39, "RPBE": 3.4}, "top_over_the_free_atom_eV": {"r²SCAN+rVV10": -1.8, "HSE06+rVV10": -2.96, "rev-vdW-DF2": -1.94, "RPBE": -0.39}, "deepest_minimum_over_the_solid_metal_eV": {"r²SCAN+rVV10": -1.48}, "top_over_the_solid_metal_eV": {"r²SCAN+rVV10": 0.75}, "deepest_minimum_over_an_adatom_on_the_perfect_sheet_eV": {"r²SCAN+rVV10": -3.7, "HSE06+rVV10": -3.94, "rev-vdW-DF2": -3.99, "RPBE": -3.45}, "top_over_an_adatom_on_the_perfect_sheet_eV": {"r²SCAN+rVV10": -1.48, "HSE06+rVV10": -2.59, "rev-vdW-DF2": -1.54, "RPBE": -0.44}}, "agreement": {"barrier_from_above": "The 4 functionals span 1.66 eV (75% of r²SCAN+rVV10's value), and agree on the sign.", "binding_energy": "The 4 functionals span 0.99 eV (25% of r²SCAN+rVV10's value), and agree on the sign.", "top_over_the_free_atom": "The 4 functionals span 2.57 eV (143% of r²SCAN+rVV10's value), and agree on the sign."}, "rates": {"about": "log₁₀ of the passages a second of an atom at the upper landing, by Arrhenius's law with an assumed, and not calculated, attempt frequency of 10¹³ per second. It leaves out getting away on the far side, and the atom's leaving by easier ways.", "at_100_C": {"r²SCAN+rVV10": -17.0, "HSE06+rVV10": -5.2, "rev-vdW-DF2": -20.1, "RPBE": -27.7, "spread_in_decades": 22.4}, "at_400_C": {"r²SCAN+rVV10": -3.6, "HSE06+rVV10": 2.9, "rev-vdW-DF2": -5.3, "RPBE": -9.5, "spread_in_decades": 12.4}}, "landing_from_above": {"height_A": 2.24, "nearest_neighbours_A": {"Mo": [2.79, 2.81, 3.01]}, "guest_hirshfeld_moment_muB": 0.05, "guest_bader_charge_e": 0.07, "sheet_bonds_opened": ["Mo–Mo from 2.84 to 3.40 Å"], "largest_move_of_a_sheet_atom_A": 0.57, "cell_moment_muB": {"r²SCAN+rVV10": 1.0, "HSE06+rVV10": 1.0, "rev-vdW-DF2": 1.0, "RPBE": 1.0}, "highest_filled_and_lowest_empty_level_from_the_upper_vacuum_eV": {"r²SCAN+rVV10": [-5.61, -5.23], "HSE06+rVV10": [-5.92, -5.14]}}, "top_of_the_path": {"height_A": 0.0, "nearest_neighbours_A": {"Mo": [2.57, 2.59, 2.74, 2.87]}, "guest_hirshfeld_moment_muB": 0.0, "guest_bader_charge_e": -0.57, "sheet_bonds_opened": ["Mo–Mo from 2.81 to 4.94 Å", "Mo–Mo from 2.84 to 3.97 Å"], "sheet_bonds_made": ["Mo–S from 3.97 to 2.52 Å", "Mo–S from 3.97 to 2.52 Å"], "largest_move_of_a_sheet_atom_A": 1.49, "cell_moment_muB": {"r²SCAN+rVV10": 1.0, "HSE06+rVV10": 1.0, "rev-vdW-DF2": 1.0, "RPBE": 1.0}, "highest_filled_and_lowest_empty_level_from_the_upper_vacuum_eV": {"r²SCAN+rVV10": [-5.65, -5.23], "HSE06+rVV10": [-5.93, -5.11]}, "energy_of_bending_the_sheet_alone_eV": 3.32}, "path": {"about": "From above to below, in r²SCAN+rVV10, without the finer mesh. Energies count from the landing from above, and the images' include the smearing's entropy.", "steps": [{"minimum_eV": 0.0, "height_A": 2.24, "nearest_neighbours_A": {"Mo": [2.79, 2.81, 3.01]}}, {"hop": "climbed", "top_eV": 2.17, "images_height_A": [2.24, 1.85, 1.48, 0.97, 0.0, -1.08, -1.49, -1.88, -2.24], "images_eV": [0.0, 0.6, 1.47, 1.61, 2.17, 1.55, 1.47, 0.43, 0.0], "images_cell_moment_muB": [1.0, 1.0, 1.0, 1.0, 1.0, 1.0, 1.0, 1.0, 1.0]}, {"minimum_eV": 0.0, "height_A": -2.24, "nearest_neighbours_A": {"Mo": [2.79, 2.81, 3.01]}}], "crosses_this_far_from_the_axis_A": 1.1}, "structures": {"about": "Cartesian positions in Å, from r²SCAN+rVV10, of the guest and of 24 of the sheet's atoms about its way.", "cell": [[14.276, 8.242, 0.0], [-14.276, 8.242, 0.0], [0.0, 0.0, 17.0]], "empty": ["Mo 3.05 1.74 0.00", "S -3.13 3.54 1.55", "S -3.13 3.54 -1.55", "Mo 0.00 1.65 0.00", "Mo -1.56 4.42 0.00", "S 0.00 3.32 1.59", "S 0.00 3.32 -1.59", "Mo 1.56 4.42 0.00", "S 3.13 3.54 1.55", "S 3.13 3.54 -1.55", "Mo -3.07 -3.56 0.00", "S -1.51 -4.49 1.54", "S -1.51 -4.49 -1.54", "Mo 0.00 -3.51 0.00", "Mo -1.57 -0.68 0.00", "Mo 1.57 -0.68 0.00", "S 2.95 -1.66 1.58", "S 2.95 -1.66 -1.58", "Mo -4.66 -0.88 0.00", "S -2.95 -1.66 1.58", "S -2.95 -1.66 -1.58", "S -4.67 0.93 1.55", "S -4.67 0.93 -1.55", "Mo -3.05 1.74 0.00"], "landing_from_above": ["Bi -0.51 0.22 2.24", "Mo 3.05 1.81 0.01", "S -3.10 3.55 1.55", "S -3.13 3.55 -1.52", "Mo 0.29 1.70 0.00", "Mo -1.54 4.46 0.00", "S 0.08 3.47 1.55", "S 0.03 3.44 -1.58", "Mo 1.60 4.51 -0.03", "S 3.16 3.62 1.54", "S 3.16 3.59 -1.57", "Mo -3.13 -3.66 -0.05", "S -1.57 -4.55 1.53", "S -1.54 -4.54 -1.60", "Mo -0.10 -3.53 -0.02", "Mo -1.29 -1.17 -0.04", "Mo 1.42 -0.62 0.10", "S 2.91 -1.65 1.63", "S 2.86 -1.65 -1.49", "Mo -4.63 -0.90 -0.01", "S -2.95 -1.83 1.53", "S -2.97 -1.75 -1.58", "S -4.62 0.91 1.55", "S -4.63 0.93 -1.52", "Mo -3.02 1.75 0.01"], "top_of_the_path": ["Bi -0.74 0.81 0.00", "Mo 3.47 1.54 0.00", "S -3.17 3.63 1.57", "S -3.16 3.63 -1.57", "Mo 1.23 2.49 0.00", "Mo -1.63 4.61 0.00", "S 0.05 3.81 1.57", "S 0.05 3.81 -1.57", "Mo 1.56 4.96 0.00", "S 3.00 3.48 1.50", "S 3.00 3.48 -1.50", "Mo -3.28 -3.81 0.00", "S -1.70 -4.65 1.61", "S -1.70 -4.65 -1.61", "Mo -0.27 -3.71 0.00", "Mo -1.45 -1.66 0.00", "Mo 1.82 -0.50 0.00", "S 3.03 -1.68 1.56", "S 3.03 -1.68 -1.56", "Mo -4.69 -0.93 0.00", "S -3.07 -1.96 1.59", "S -3.07 -1.96 -1.59", "S -4.72 0.88 1.57", "S -4.72 0.88 -1.57", "Mo -3.27 1.86 0.00"]}, "run_times": ["relaxation with r²SCAN+rVV10 in our DFT code (3 atoms): 6 s on 8 vCPUs (AMD EPYC).", "starting structures, relaxed by the learned potential PET-MAD-S 1.6 (75 atoms): 55 s on 4 vCPUs (AMD EPYC).", "r²SCAN+rVV10 relaxations in our DFT code, with searches for lower electronic states, 22 runs (75 to 76 atoms): 356 to 1,198 s each on 16 vCPUs (AMD EPYC, AMD EPYC 9755).", "a search for resting places and paths, by the learned potential PET-MAD-S 1.6 (76 atoms): 903 s on 8 vCPUs (Intel Xeon).", "r²SCAN+rVV10 climbing elastic band in our DFT code, with a search for lower electronic states at its top, 2 runs (76 atoms): 1,916 to 2,893 s each on 16 vCPUs (AMD EPYC, Intel Xeon).", "single points in our DFT code, with searches for lower electronic states, by r²SCAN+rVV10, rev-vdW-DF2, RPBE, 4 runs (1 to 76 atoms): 51 to 1,187 s each on 16 vCPUs (AMD EPYC, Intel Xeon).", "HSE06+rVV10 single point in our DFT code, started from r²SCAN+rVV10's, with searches for lower electronic states, 2 runs (76 atoms): 47 to 80 s each on one H100.", "single points in our DFT code, with searches for lower electronic states, by r²SCAN+rVV10 (75 atoms): 380 s on 16 vCPUs (AMD EPYC).", "HSE06+rVV10 single point in our DFT code, started from r²SCAN+rVV10's, with searches for lower electronic states, 2 runs (1 to 75 atoms): 17 to 61 s each on one H200.", "r²SCAN+rVV10 relaxation of the solid metal in our DFT code (2 atoms): 22 s on 8 vCPUs (AMD EPYC)."]}